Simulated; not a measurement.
{"material": "amorphous Hf₁O₁.₂₂N₀.₅₂ on GaN", "family": "amorphous insulators on GaN and silicon carbide", "design": {"channel": "GaN", "host": "Hf", "guest": null, "share": 0.4, "nitrogen": 0.3}, "what": "band alignment of amorphous Hf₁O₁.₂₂N₀.₅₂ on GaN(0001)", "method": "The line-up is the mean of 10 stacks in r²SCAN, and the insulator's edges are the median of 6 vibrating cells in dielectric-dependent PBE0. All were quenched with the learned potential PET-MAD. The channel's edges are HSE06's, with spin–orbit coupling. The code is our DFT code, but for the channel's lattice and spin–orbit shift and the permittivity, which are VASP's. The interfaces are abrupt, with no interlayer. A stack has a gap if r²SCAN gives it over 0.3 eV at its one k-point. The others are averaged in, and the barriers are unsound if they are the majority. The optical permittivity is from r²SCAN in VASP.", "check_against_measurements": {"summary": "Barriers for holes were compared with 18 photoemission values from three groups, mostly of simple oxides on GaN. A change of insulator within one group's values was 0.63 eV off, against 1.03 eV for predicting no change, but among the metal oxides alone it was hardly better than predicting no change. Barriers for electrons failed the same check (1.6 eV off, no better than no change), and oxynitrides, the interface's own dipole and the other properties are unchecked.", "properties": {"barrier for holes": {"bar": "missed, with an error in a change of 0.63 eV, where 0.5 was allowed and predicting no change gives 1.03", "least_change_taken_as_resolved": "0.65 eV"}}, "failed": {"barrier for electrons": "an error in a change of 1.63 eV, against a bar of 0.50 and 1.60 for predicting no change"}}, "caveats": ["The hybrid's gaps of these glasses can miss those of real films by about 2 eV either way. Silica's is 9.9 eV against a measured 8.9 (Afanas'ev and Stesmans, 2000), and MgO's barriers on GaN are 2.3 eV for holes and 0.1 for electrons, against a measured 1.2 and 2.8 (Supardan and colleagues, 2019)."], "caution": "Some of these results are doubtful; see the notes after them.", "against_photoemission": "This very pair wasn't compared. In the check's HfO₂ on GaN, the barrier for holes is 0.31 eV above the median of 2 series of measurements (whose values span 1.3 eV). Nitrogen moves the valence edge, and this design may miss by another amount.", "percent_of_stacks_with_a_gap": 100.0, "channel_gap_ev": 3.154, "values": {"electron_barrier_ev": 0.974, "hole_barrier_ev": 0.183, "insulator_gap_ev": 4.311, "density_g_cm3": 9.632, "optical_permittivity": 5.165}, "standard_errors_of_sampling": {"electron_barrier_ev": 0.079, "hole_barrier_ev": 0.094, "insulator_gap_ev": 0.069, "density_g_cm3": 0.112, "optical_permittivity": 0.087}, "definitions": "The barrier for holes is the channel's valence edge less the insulator's, and that for electrons is the insulator's conduction edge less the channel's. By our own rule, the glass's valence edge passes over one filled level for every 20 anions, which in oxides usually puts it 0.2 to 0.7 eV under the highest, and with nitrogen can put it further. Its conduction edge passes over up to as many empty levels that are spread over fewer than ten atoms.", "notes_on_the_results": {"known_limit": "Against 12 measured cases on GaN and SiC, ten of this method's conduction edges were within about 0.8 eV, as often high as low. MgO's was about 3 eV too low, and that of an oxide of Al and Ti 1.5 eV too high. So a change in the barrier for electrons between insulators was no better than predicting none. "}, "run_times": ["r²SCAN and HSE06 on the channel's crystal in our DFT code (4 atoms): 11 s on 16 vCPUs (Intel Xeon).", "melt, quench and vibrations of the glass with PET-MAD, 6 runs (104 atoms): 945 to 2,884 s each on 4 vCPUs (AMD EPYC, Intel Xeon).", "r²SCAN relaxation of the glass in our DFT code, 6 runs (104 atoms): 218 to 362 s each on 16 vCPUs (AMD EPYC, Intel Xeon).", "levels of the glass in our DFT code, once with HSE06 and twice with dielectric-dependent PBE0, 6 runs (104 atoms): 527 to 971 s each on 16 vCPUs (AMD EPYC, Intel Xeon).", "melt and quench of the insulator on the channel with PET-MAD, 10 runs (285 atoms): 756 to 2,100 s each on 16 vCPUs (AMD EPYC, Intel Xeon).", "r²SCAN relaxation of the stack in our DFT code, 10 runs (375 atoms): 430 to 848 s each on 16 vCPUs (AMD EPYC, Intel Xeon)."]}